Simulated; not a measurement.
{"title": "A matched pair for the selective deposition of Ru: Ru(EtCp)₂, with no inhibitor, on Ru(0001) and on nitrided HfO₂", "precursor": "Ru(EtCp)₂ [bis(ethylcyclopentadienyl)ruthenium]", "co-reactant": "H₂ [hydrogen]", "series": ["Selective deposition: each precursor, with no inhibitor, on two surfaces. The first is bare Ru(0001), and the second is aminated monoclinic HfO₂(001), with 3.8 bridging NH₂ and 3.8 bridging OH per nm²", "Selective deposition: Ru(EtCp)₂ [bis(ethylcyclopentadienyl)ruthenium], with no inhibitor, on two surfaces. The first is bare Ru(0001), and the second is each member in turn"], "method": "Plane-wave PAW DFT, on periodic slabs. Learned potentials quenched any glass and proposed the poses and paths, and r²SCAN+rVV10 refined the lowest, so it gives the structures, bond lengths and charges. The other functionals' energies are single points on those structures, with hybrids only where the slab has a gap. A lower pose or path may exist, and only a few sorts of first reaction were searched.", "known_errors": "Such calculations failed our test of whether they predict a measured selectivity. A kinetic rule, which we fixed beforehand, turned their energies into a call of growth on one surface, on the other, or with no selectivity. It was right for 22 of 50 published cases (44%), where always saying “no selectivity” is right for 25. Of the 25 selective cases it got 6 and had 3 backwards, and it called 9 of the other 25 selective. Where all the functionals agreed it was right for 19 of 38. On 24 further cases it got 11, as does that same guess. This tests the slabs, the energies and that rule together, and says nothing of any one energy's accuracy. The simpler comparisons of rates that are given here weren't tested themselves, and neither they nor the methods' agreement should be read as a forecast of whether or where a film grows. Each surface is one small, ideal patch, which is taken to stay as it is. A rate is that of the most reactive site that was found, however scarce, so a face with few such sites can seem as reactive as one with many. Steps, grain boundaries, dirt, later reactions, the precursor's decomposition in the gas and the growth of nuclei are left out, so a ratio of first steps' rates isn't a film's selectivity. This method's transition states missed our check against measurements: r²SCAN+rVV10 put 18 of 19, mostly of small molecules on silicon and metals, lower against the gas than experiments do, and was off by 0.38 eV on average (76% of their mean size, or 3.7 decades in a rate at 250 °C), and rev-vdW-DF2 by 0.30 eV (59%). A second check judged r²SCAN+rVV10's mean errors by pass marks that we fixed beforehand. Its measurements are mostly of small molecules, and its desorptions mostly of weakly bound ones, near 200 K. The 55 free-energy barriers to desorption from metals were 22% off, mostly too high, which passes, but is no better than guessing one value for all (rev-vdW-DF2 was 30% off, mostly too low, and misses). Without Au and Ag r²SCAN+rVV10's error is 32%, which would miss. The 31 on bare oxides and graphite were 18% off, which passes (rev-vdW-DF2 was 29% off, and misses). The 20 prefactors of desorption were 1.5 decades off, mostly too high, which only just passes, but is no better than guessing one value for all. The 16 free-energy barriers to a first reaction on metals were 26% off, mostly too low, which misses (rev-vdW-DF2 was 26% off, mostly too low, and misses). The 14 free-energy barriers to a layer's decomposition on metals were 51% off, mostly too high, which misses, and is no better than guessing one value for all (rev-vdW-DF2 was 50% off, and misses). The worst was four times too high, in a perfect layer that left its fragments no free site, and 3 more layers gave no value. The 10 chances that a precursor reacts at a collision were 4.2 decades off, too high in 8, which misses, and is no better than guessing one value for all (rev-vdW-DF2 was 4.0 decades off, too high in 8, and misses). About half of those references are our estimates from the dose that saturates a face, whereas the calculation is for its best site. The 12 chances that H₂ or CH₄ reacts at a collision with a metal were 1.6 decades off, too high in 12, which passes (rev-vdW-DF2 was 1.0 decades off, too high in 10, and passes). The 43 full layers' densities were 27% off, which misses. On metals the outcome was right for 42 of 43 molecules that react on heating, and 18 of 27 that leave whole, which misses. Another 5 of its slowest cases hadn't ended. No rate was checked for a precursor of Mo, Ru or Hf, on a native oxide, or for any precursor on a layer. The nitrided HfO₂ slab isn't in its lowest form. The values here count from the slab as it was prepared, unless they say otherwise. We didn't test whether a state has taken a lower form.", "definitions": "Energies are electronic ones, in eV, with no zero-point term. A binding energy, a top and a reaction energy count from the surface and the molecule apart, and are negative where they lie lower. A reaction's top is its highest saddle, or what stands in for one, and its products may lie higher still. Its barrier is that top above the whole molecule's bound state, as it's given. No barrier was searched between that state and the gas or a path's start, so the desorption barrier is taken as the binding's size. A reaction's values are those of the site where its path was followed, and its product may lie lower at another. A table of the fastest reaction's rates takes each method's own fastest at each temperature. A star marks what is bound to the surface, and ·H a molecule or ligand that has taken up a hydrogen.", "rates": {"about": "Rates are by transition-state theory, from each named method's energies on r²SCAN+rVV10's structures, with a value for each temperature. The spread is the range of the methods' logarithms. rev-vdW-DF2 and optB88-vdW are close kin, so their agreement shows little. Gases are ideal, with their translation, rigid rotation, symmetry number and spin. Calculated vibrations are r²SCAN+rVV10's harmonic ones, of the whole molecule and of the surface's light atoms that it engages. A small imaginary one counts as real, and any under 50 cm⁻¹ is raised to that. Estimated vibrations come from a rule of ours, which turns a gas's rigid motions into soft vibrations and is fitted to calculated ones, so their prefactors are only typical ones. On 919 calculated states, most of them outside that fit, it misses the free energy's thermal part by 12% on average (about 13-fold in a rate at 280 °C), and by far more with bulky ligands, so it's shifted to match a like calculated state where there is one. Every site is taken to cover 0.2 nm², to match the calculated one, to ignore its neighbours and to trap each molecule that strikes it while it's empty. Desorption follows from that by detailed balance. “At once” marks a constant over kT/h, about 10¹³ s⁻¹, where this theory fails and no spread is given. A reaction's rate is how fast an unreacted site is converted for good, if that were its only reaction. A product can fall back until its by-product leaves, or until a further step uses it up, which is assumed to take a second. Only the time that a site spends unreacted is counted, so a rate can exceed that step's. An H atom that splits off an arriving molecule on a metal is assumed not to return. The rate includes the wait for a molecule, so it can't exceed the collisions, and methods that all reach that limit may still differ on the barrier. Tunnelling, other conformers and a weakly bound molecule's free gliding are left out, so the spread isn't the whole error. These are single steps on an ideal face, and not rates of growth.", "celsius": [150, 250, 350], "pressures_Pa": {"precursor": 10, "co-reactant": 100}}, "surfaces": {"Ru(0001)": {"is": "bare Ru(0001)", "work_function_eV": {"r²SCAN+rVV10": 5.15}}, "nitrided HfO₂": {"is": "aminated monoclinic HfO₂(001), with 3.8 bridging NH₂ and 3.8 bridging OH per nm²", "slab's_band_edges_from_the_vacuum_eV": {"r²SCAN+rVV10": {"highest_filled": -6.02, "lowest_empty": -1.75}, "HSE06-D3(BJ)": {"highest_filled": -6.7, "lowest_empty": -1.33}}}}, "precursor_on_the_clean_surfaces": {"Ru(0001)": {"cell": "1.01 nm², 64 atoms before the gas, 3×3 k-points and 510 eV", "doubts": ["Some of these results are doubtful; see the notes after them."], "whole_molecule": {"held_by": "3 bonds between its Ru and the face's Ru and 5 bonds between its C and the face's Ru", "shortest_distances_Å": {"its Ru to the face's Ru": 2.56, "its C to the face's Ru": 2.14}, "its_most_stretched_bond": "Ru–C, by 114%", "bader_charge_of_the_bound_molecule_e": -0.38, "binding_energy_eV": {"r²SCAN+rVV10": -3.15, "rev-vdW-DF2": -2.7, "optB88-vdW": -2.62, "spread": "0.53 eV (17%)"}, "vibrations": "calculated", "desorption": {"log10_prefactor_per_second_at_250_C": 18.1, "log10_rate_constant_per_second": {"r²SCAN+rVV10": [-20.3, -13.0, -8.0], "rev-vdW-DF2": [-15.0, -8.6, -4.3], "optB88-vdW": [-14.0, -7.9, -3.7], "spread": [6.3, 5.1, 4.3]}}}, "fastest_reaction_by_r²SCAN+rVV10_at_250_C": {"equation": "Ru(EtCp)₂ → C₁₄H₁₇Ru* + H*, by C–H scission", "doubts": ["Its top is the highest structure on the lowest way through all that DFT's search calculated, and may be no true saddle.", "Some of these results are doubtful; see the notes after them."], "sort": "scission of one of its C–H bonds", "lengths_at_its_top_Å": {"C–H, parting": 1.44}, "bader_charge_of_the_gas's_atoms_at_its_end_e": -0.59, "barrier_eV": {"r²SCAN+rVV10": 0.21, "rev-vdW-DF2": 0.18, "optB88-vdW": 0.22, "spread": "0.04 eV (19%)"}, "reaction_energy_eV": {"r²SCAN+rVV10": -3.94, "rev-vdW-DF2": -3.44, "optB88-vdW": -3.31, "spread": "0.63 eV (16%)"}, "vibrations": "calculated", "log10_prefactor_per_second_at_250_C": 13.0, "notes_on_the_results": {"doubts": ["An approximate top stands in for its transition state, so its rate is rough.", "On its path the molecule comes near its periodic image, so the values include that contact."]}}, "log10_rate_of_the_fastest_reaction_per_site_per_second": {"r²SCAN+rVV10": [4.2, 4.1, 4.1], "rev-vdW-DF2": [4.2, 4.1, 4.1], "optB88-vdW": [4.2, 4.1, 4.1], "spread": [0.0, 0.0, 0.0]}, "other_reactions": [{"equation": "Ru(EtCp)₂ → Ru(EtCp)* + EtCp*", "no_result": "DFT followed it, but its top, its product or its rate was unsound, so its values are left out. As calculated it wasn't clearly faster than those that are given, though it might be."}], "notes_on_the_results": {"doubts": ["The bound molecule comes within 2.3 Å of its periodic image, so its energy includes that contact.", "The bound molecule has a bond far longer than in the gas (Ru–C, by 114%), so it's only loosely called whole. Its binding, and the barriers that count from it, are those of a molecule that has already opened or partly come apart."]}}, "nitrided HfO₂": {"cell": "1.06 nm², 128 atoms before the gas, 1×1 k-points and 540 eV", "doubts": ["Some of these results are doubtful; see the notes after them."], "whole_molecule": {"held_by": "no bond or hydrogen bond, going by distances", "shortest_distances_Å": {"its H to the face's O": 2.24}, "bader_charge_of_the_bound_molecule_e": 0.0, "binding_energy_eV": {"r²SCAN+rVV10": -0.99, "rev-vdW-DF2": -0.81, "optB88-vdW": -1.12, "HSE06-D3(BJ)": -1.2, "ωB97M-V": -1.11, "spread": "0.39 eV (39%)"}, "vibrations": "calculated", "desorption": {"log10_prefactor_per_second_at_250_C": 17.9, "log10_rate_constant_per_second": {"r²SCAN+rVV10": [7.3, 9.4, 10.7], "rev-vdW-DF2": [9.4, 11.1, 12.1], "optB88-vdW": [5.8, 8.1, 9.7], "HSE06-D3(BJ)": [4.8, 7.4, 9.0], "ωB97M-V": [5.9, 8.2, 9.8], "spread": [4.6, 3.7, 3.1]}}}, "fastest_reaction_by_r²SCAN+rVV10_at_250_C": {"equation": "O–H* + Ru(EtCp)₂ → O–Ru(EtCp)* + EtCpH", "doubts": ["Some of these results are doubtful; see the notes after them."], "sort": "exchange of its EtCp with the face's O–H", "lengths_at_its_top_Å": {"O–H, parting": 1.18, "H–C, forming": 1.47, "Ru–O, forming": 2.22}, "barrier_eV": {"r²SCAN+rVV10": 2.33, "rev-vdW-DF2": 2.34, "optB88-vdW": 2.25, "HSE06-D3(BJ)": 2.56, "ωB97M-V": 2.67, "spread": "0.42 eV (18%)"}, "reaction_energy_with_the_by_product_in_the_gas_eV": {"r²SCAN+rVV10": 1.53, "rev-vdW-DF2": 1.51, "optB88-vdW": 1.25, "HSE06-D3(BJ)": 1.44, "ωB97M-V": 1.56, "spread": "0.31 eV (20%)"}, "desorption_barrier_of_the_by_product_eV": {"r²SCAN+rVV10": 0.97, "rev-vdW-DF2": 0.8, "optB88-vdW": 0.99, "HSE06-D3(BJ)": 0.83, "ωB97M-V": 0.89, "spread": "0.19 eV (20%)"}, "vibrations": "calculated", "log10_prefactor_per_second_at_250_C": 13.2, "notes_on_the_results": {"doubts": ["A stretch of its way has no located saddle, and a higher one may lie there.", "On its path the molecule comes near its periodic image, so the values include that contact."]}}, "log10_rate_of_the_fastest_reaction_per_site_per_second": {"r²SCAN+rVV10": [-16.4, -13.4, -11.4], "rev-vdW-DF2": [-18.6, -15.2, -12.9], "optB88-vdW": [-13.8, -11.3, -9.6], "HSE06-D3(BJ)": [-16.8, -13.7, -11.6], "ωB97M-V": [-19.1, -15.6, -13.2], "spread": [5.3, 4.3, 3.6]}, "other_reactions": [{"equation": "N–H* + Ru(EtCp)₂ → N–Ru(EtCp)* + EtCpH", "r²SCAN+rVV10": {"reaction_energy_with_the_by_product_in_the_gas_eV": 1.72}}, {"equation": "Ru(EtCp)₂ → Ru(EtCp)* + EtCp*", "doubts": ["Some of these results are doubtful; see the notes after them."], "r²SCAN+rVV10": {"reaction_energy_eV": 1.92}, "notes_on_the_results": {"doubts": ["At 250 °C its product mostly falls back.", "On its path the molecule comes near its periodic image, so the values include that contact.", "A path with a saddle 1.37 eV lower was passed over, for its poorer product or its other stages.", "Its reaction energy is that of a lower form of the product, to which no way was calculated."]}}], "notes_on_the_results": {"doubts": ["The bound molecule comes within 2.9 Å of its periodic image, so its energy includes that contact."]}}}, "co_reactant_on_the_clean_surface": {"Ru(0001)": {"cell": "1.01 nm², 64 atoms before the gas, 3×3 k-points and 510 eV", "doubts": ["Some of these results are doubtful; see the notes after them."], "whole_molecule": {"held_by": "2 bonds between its H and the face's Ru", "shortest_distances_Å": {"its H to the face's Ru": 1.7}, "its_most_stretched_bond": "H–H, by 28%", "bader_charge_of_the_bound_molecule_e": -0.07, "binding_energy_eV": {"r²SCAN+rVV10": -0.68, "rev-vdW-DF2": -0.51, "optB88-vdW": -0.43, "spread": "0.25 eV (37%)"}, "vibrations": "calculated", "desorption": {"log10_prefactor_per_second_at_250_C": 14.7, "log10_rate_constant_per_second": {"r²SCAN+rVV10": [7.1, 8.5, 9.5], "rev-vdW-DF2": [9.1, 10.2, 10.9], "optB88-vdW": [10.1, 11.0, 11.6], "spread": [3.0, 2.5, 2.1]}}}, "fastest_reaction_by_r²SCAN+rVV10_at_250_C": {"equation": "H₂ → H* + H*", "doubts": ["Some of these results are doubtful; see the notes after them."], "sort": "scission of its H–H bond", "lengths_at_its_top_Å": {"H–H, parting": 1.17}, "bader_charge_of_the_gas's_atoms_at_its_end_e": -0.56, "barrier_eV": {"r²SCAN+rVV10": 0.02, "rev-vdW-DF2": 0.03, "optB88-vdW": 0.04, "spread": "0.02 eV"}, "top_eV": {"r²SCAN+rVV10": -0.66, "rev-vdW-DF2": -0.48, "optB88-vdW": -0.38, "spread": "0.28 eV (42%)"}, "reaction_energy_eV": {"r²SCAN+rVV10": -1.38, "rev-vdW-DF2": -1.17, "optB88-vdW": -1.04, "spread": "0.34 eV (25%)"}, "vibrations": "calculated", "notes_on_the_results": {"doubts": ["By r²SCAN+rVV10 at 250 °C its H could return within a second, so its rate holds only if that H is carried off."]}}, "log10_rate_of_the_fastest_reaction_per_site_per_second": {"r²SCAN+rVV10": [6.3, 6.2, 6.2], "rev-vdW-DF2": [6.3, 6.2, 6.2], "optB88-vdW": [6.3, 6.2, 6.2], "spread": [0.0, 0.0, 0.0]}, "notes_on_the_results": {"doubts": ["The bound molecule has a bond far longer than in the gas (H–H, by 28%), so it's only loosely called whole."]}}}, "comparison": {"about": "These are calculated steps on ideal slabs, and no forecast of whether or where a film grows, even where the methods agree. A rule that we built on such steps called 22 of 50 published cases of selective deposition rightly (44%), where always saying “no selectivity” gets 25. What follows comes from the same states as the rates above. The precursor's uptake is how often an empty site gains it for at least a second. Where the bound molecule stays that long, every collision is assumed to count, less any that a calculated saddle before that state turns back. Otherwise it's the collisions times the chance of its likeliest reaction that leaves its central atom there. It has a range where a product can fall back or carry that atom off, or where the whole molecule, if it ignored its neighbours, would fill most sites but leaves within a second, as the further step that uses that state up takes a second or no time. Where r²SCAN+rVV10 has a by-product leave within that second, its calculated exit is the further step, and gives no range.", "log10_of_the_precursor's_uptake_on_Ru(0001)_over_that_on_nitrided HfO₂": {"r²SCAN+rVV10": [20.6, 17.6, 15.5], "rev-vdW-DF2": [22.8, 19.3, 17.0], "optB88-vdW": [18.0, 15.5, 13.7], "spread": [4.8, 3.8, 3.3]}, "at_250_C": "By r²SCAN+rVV10, on Ru(0001) the precursor binds by 3.2 eV and stays, and is assumed to be taken up at every collision, which is an upper limit, as any barrier on its way in is left out. On Ru(0001) its bound state already has a bond far longer than in the gas, and so is partly reacted. On nitrided HfO₂ the precursor is taken up by reacting (O–H* + Ru(EtCp)₂ → O–Ru(EtCp)* + EtCpH), at under 10^-10 s⁻¹. On nitrided HfO₂ part of that reaction's way has no calculated top, so the rate may be too high. Its calculated uptake is at least tenfold faster on Ru(0001) by all 3 methods."}}